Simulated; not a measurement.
{"formula": "PrPd2As2", "space_group": "I4/mmm", "property": "Bader charges", "method": {"name": "r²SCAN, with Bader's analysis of the density", "program": "our DFT code", "known_error": "In our tests on ten compounds of lanthanides with 4f in the core, our DFT code's charge on the lanthanide was 0.03 to 0.08 e higher than VASP's, and no other element's differed by more."}, "notes": ["A Bader charge is not an oxidation state: in a salt it's usually smaller, and in an alloy it also counts how the atoms share the space.", "Our own script averages the atoms' charges, and gives any maximum of the density on a bond between two like atoms of a non-metal or metalloid to those atoms.", "Electrons between the atoms, as in an electride, count as an atom's unless the density has a maximum there.", "The remaining notes are on the crystal's structure and ground state.", "A real form can lie above another if it is made at high pressure or temperature. DFT can also misrank two forms, as r²SCAN puts rutile above anatase, and hcp Co above bcc.", "Pr is calculated as trivalent, with its 4f electrons held in the core, so their moment and levels are left out. Its PAW file is pslibrary's, regenerated with an added f projector that was set by agreement with VASP."], "caution": "The crystal's structure or ground state is in some doubt; see the notes after the results.", "values": {"mean_charges_e": {"Pr": 1.64, "Pd": -0.35, "As": -0.47}, "mean_basin_volumes_Å3": {"Pr": 20.7, "Pd": 18.2, "As": 19.6}}, "structure": {"cell": {"a": 4.294, "c": 10.453}, "sites": [["Pr", "2a", 0, 0, 0], ["Pd", "4d", 0, 0.5, 0.25], ["As", "4e", 0, 0, 0.3799]], "relaxed_in": "r²SCAN", "starting_structure": "a calculated one from the Materials Project"}, "ground_state": {"method": "r²SCAN", "program": "our DFT code", "energy_above_hull_meV_per_atom": 28, "magnetic_order_without_4f_moments": "none"}, "notes_on_the_results": {"notes": ["The remaining notes are on the crystal's structure and ground state.", "Another structure of this formula, one built by analogy with a form of PrNi₂As₂, in space group P4/nmm, lies 19 meV per atom below the crystal."]}, "run_times": {"this_property": ["Our DFT code, r²SCAN single point with Bader charges (5 atoms, 864 k-points): 17 s on 4 vCPUs (AMD EPYC)."]}}